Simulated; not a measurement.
{"formula": "Zr6Pd7Al16", "space_group": "Fm-3m", "property": "shifts of the vibrations at Γ with pressure", "method": {"name": "harmonic modes at Γ, from force constants by perturbation theory in r²SCAN, in cells with 2% less and more volume, with the shape and atoms relaxed", "program": "The DFT code, with our own scripts for the modes and their slopes", "known_error": "In our only test on a metal, Sb, the slope was nearly twice the measured one, while in 14 insulators without moments, half of 62 measured slopes, all under 10 cm⁻¹ per GPa, were met within 0.4."}, "notes": ["A Grüneisen parameter is −d ln ν/d ln V, and a slope is that times the frequency over the bulk modulus, both at zero pressure and 0 K.", "In our tests, two codes' Grüneisen parameters differed by up to 0.15 for lines above 170 cm⁻¹, and mostly by up to 0.4 for those from 90 to 150, and none under 90 was compared. For a line near 90 cm⁻¹ that pressure softens fast, they were −5.9 and −4.4.", "In our tests on 20 non-magnetic metals in r²SCAN, 1.5 times the k-points along each axis changed the highest line's Grüneisen parameter by 3% or less in 18, and by 10 and 14% in the other two.", "The k-points can move a metal's low modes far: in our tests a denser mesh raised one by half in one metal, and made a large imaginary one real in another."], "caution": "Some of these results are doubtful; see the notes after them.", "values": {"highest_mode_slope_cm-1_per_GPa": 4.3, "highest_mode_gruneisen_parameter": 1.6, "least_gruneisen_parameter_of_modes_from_50_cm-1": 1.34, "modes": [{"frequency_cm-1": 77, "symmetry": "Eg", "allowed_in": "Raman", "gruneisen_parameter": 1.4, "slope_cm-1_per_GPa": 0.8, "kinetic_energy_and_motion": "Zr 99%"}, {"frequency_cm-1": 84, "symmetry": "T2u", "allowed_in": "neither Raman nor infrared", "gruneisen_parameter": 2.5, "slope_cm-1_per_GPa": 1.5, "kinetic_energy_and_motion": "Pd 92%"}, {"frequency_cm-1": 94, "symmetry": "T1u", "allowed_in": "infrared", "gruneisen_parameter": 2.3, "slope_cm-1_per_GPa": 1.5, "kinetic_energy_and_motion": "Pd 75%, Zr 21%"}, {"frequency_cm-1": 129, "symmetry": "T2u", "allowed_in": "neither Raman nor infrared", "gruneisen_parameter": 1.6, "slope_cm-1_per_GPa": 1.5, "kinetic_energy_and_motion": "Pd 90%"}, {"frequency_cm-1": 132, "symmetry": "T1u", "allowed_in": "infrared", "gruneisen_parameter": 2.2, "slope_cm-1_per_GPa": 2.0, "kinetic_energy_and_motion": "Pd 97%"}, {"frequency_cm-1": 137, "symmetry": "T1u", "allowed_in": "infrared", "gruneisen_parameter": 1.8, "slope_cm-1_per_GPa": 1.8, "kinetic_energy_and_motion": "Zr 66%, Pd 28%"}, {"frequency_cm-1": 143, "symmetry": "T2g", "allowed_in": "Raman", "gruneisen_parameter": 1.6, "slope_cm-1_per_GPa": 1.6, "kinetic_energy_and_motion": "Zr 77%, Al 23%"}, {"frequency_cm-1": 146, "symmetry": "Eu", "allowed_in": "neither Raman nor infrared", "gruneisen_parameter": 1.7, "slope_cm-1_per_GPa": 1.8, "kinetic_energy_and_motion": "Pd 90%"}, {"frequency_cm-1": 156, "symmetry": "A1g", "allowed_in": "Raman", "gruneisen_parameter": 1.7, "slope_cm-1_per_GPa": 1.9, "kinetic_energy_and_motion": "Zr 98%"}, {"frequency_cm-1": 162, "symmetry": "T1u", "allowed_in": "infrared", "gruneisen_parameter": 1.7, "slope_cm-1_per_GPa": 1.9, "kinetic_energy_and_motion": "Zr 48%, Pd 38%"}, {"frequency_cm-1": 170, "symmetry": "T1u", "allowed_in": "infrared", "gruneisen_parameter": 1.79, "slope_cm-1_per_GPa": 2.2, "kinetic_energy_and_motion": "Pd 89%"}, {"frequency_cm-1": 176, "symmetry": "T1g", "allowed_in": "neither Raman nor infrared", "gruneisen_parameter": 1.42, "slope_cm-1_per_GPa": 1.8, "kinetic_energy_and_motion": "Zr 95%"}, {"frequency_cm-1": 180, "symmetry": "T2u", "allowed_in": "neither Raman nor infrared", "gruneisen_parameter": 1.34, "slope_cm-1_per_GPa": 1.7, "kinetic_energy_and_motion": "Zr 92%"}, {"frequency_cm-1": 188, "symmetry": "A2u", "allowed_in": "neither Raman nor infrared", "gruneisen_parameter": 2.13, "slope_cm-1_per_GPa": 2.9, "kinetic_energy_and_motion": "Pd 97%"}, {"frequency_cm-1": 203, "symmetry": "T1g", "allowed_in": "neither Raman nor infrared", "gruneisen_parameter": 2.0, "slope_cm-1_per_GPa": 2.9, "kinetic_energy_and_motion": "Al 99%"}, {"frequency_cm-1": 203, "symmetry": "Eu", "allowed_in": "neither Raman nor infrared", "gruneisen_parameter": 1.84, "slope_cm-1_per_GPa": 2.7, "kinetic_energy_and_motion": "Al 100%"}, {"frequency_cm-1": 228, "symmetry": "T1u", "allowed_in": "infrared", "gruneisen_parameter": 2.12, "slope_cm-1_per_GPa": 3.4, "kinetic_energy_and_motion": "Al 81%"}, {"frequency_cm-1": 241, "symmetry": "A2u", "allowed_in": "neither Raman nor infrared", "gruneisen_parameter": 2.02, "slope_cm-1_per_GPa": 3.5, "kinetic_energy_and_motion": "Al 97%"}, {"frequency_cm-1": 242, "symmetry": "T2u", "allowed_in": "neither Raman nor infrared", "gruneisen_parameter": 2.17, "slope_cm-1_per_GPa": 3.7, "kinetic_energy_and_motion": "Al 89%"}, {"frequency_cm-1": 243, "symmetry": "T2g", "allowed_in": "Raman", "gruneisen_parameter": 1.76, "slope_cm-1_per_GPa": 3.0, "kinetic_energy_and_motion": "Al 96%"}, {"frequency_cm-1": 247, "symmetry": "Eg", "allowed_in": "Raman", "gruneisen_parameter": 2.01, "slope_cm-1_per_GPa": 3.5, "kinetic_energy_and_motion": "Al 99%"}, {"frequency_cm-1": 268, "symmetry": "T2g", "allowed_in": "Raman", "gruneisen_parameter": 1.43, "slope_cm-1_per_GPa": 2.7, "kinetic_energy_and_motion": "Al 97%"}, {"frequency_cm-1": 268, "symmetry": "T1u", "allowed_in": "infrared", "gruneisen_parameter": 1.63, "slope_cm-1_per_GPa": 3.1, "kinetic_energy_and_motion": "Al 85%"}, {"frequency_cm-1": 272, "symmetry": "T2g", "allowed_in": "Raman", "gruneisen_parameter": 1.73, "slope_cm-1_per_GPa": 3.4, "kinetic_energy_and_motion": "Al 85%"}, {"frequency_cm-1": 275, "symmetry": "A1g", "allowed_in": "Raman", "gruneisen_parameter": 1.83, "slope_cm-1_per_GPa": 3.6, "kinetic_energy_and_motion": "Al 98%"}, {"frequency_cm-1": 286, "symmetry": "T1u", "allowed_in": "infrared", "gruneisen_parameter": 1.75, "slope_cm-1_per_GPa": 3.6, "kinetic_energy_and_motion": "Al 87%"}, {"frequency_cm-1": 322, "symmetry": "A2u", "allowed_in": "neither Raman nor infrared", "gruneisen_parameter": 1.72, "slope_cm-1_per_GPa": 3.9, "kinetic_energy_and_motion": "Al 100%"}, {"frequency_cm-1": 341, "symmetry": "T1g", "allowed_in": "neither Raman nor infrared", "gruneisen_parameter": 1.54, "slope_cm-1_per_GPa": 3.7, "kinetic_energy_and_motion": "Al 96%"}, {"frequency_cm-1": 350, "symmetry": "T2u", "allowed_in": "neither Raman nor infrared", "gruneisen_parameter": 1.65, "slope_cm-1_per_GPa": 4.1, "kinetic_energy_and_motion": "Al 90%"}, {"frequency_cm-1": 365, "symmetry": "Eu", "allowed_in": "neither Raman nor infrared", "gruneisen_parameter": 1.74, "slope_cm-1_per_GPa": 4.5, "kinetic_energy_and_motion": "Al 90%"}, {"frequency_cm-1": 369, "symmetry": "A1g", "allowed_in": "Raman", "gruneisen_parameter": 1.7, "slope_cm-1_per_GPa": 4.5, "kinetic_energy_and_motion": "Al 100%"}, {"frequency_cm-1": 379, "symmetry": "T1u", "allowed_in": "infrared", "gruneisen_parameter": 1.76, "slope_cm-1_per_GPa": 4.8, "kinetic_energy_and_motion": "Al 93%"}, {"frequency_cm-1": 380, "symmetry": "Eg", "allowed_in": "Raman", "gruneisen_parameter": 1.53, "slope_cm-1_per_GPa": 4.1, "kinetic_energy_and_motion": "Al 100%"}, {"frequency_cm-1": 380, "symmetry": "T2g", "allowed_in": "Raman", "gruneisen_parameter": 1.6, "slope_cm-1_per_GPa": 4.3, "kinetic_energy_and_motion": "Al 99%"}], "bulk_modulus_GPa": 141}, "structure": {"cell": {"a": 12.369}, "sites": [["Zr", "24e", 0.3126, 0, 0], ["Pd", "4a", 0, 0, 0], ["Pd", "24d", 0, 0.25, 0.25], ["Al", "32f", 0.1203, 0.1203, 0.1203], ["Al", "32f", 0.3334, 0.3334, 0.3334]], "relaxed_in": "r²SCAN", "starting_structure": "a calculated one from the Materials Project"}, "ground_state": {"method": "r²SCAN", "program": "dft", "energy_above_hull_meV_per_atom": 0, "magnetic_order": "none"}, "notes_on_the_results": {"notes": ["If it's really a metal, free electrons largely hide the infrared lines.", "A separate calculation of its harmonic spectrum, by frozen waves, found no imaginary mode at its own wavevectors."]}, "run_times": {"this_property": ["r²SCAN relaxation in a fixed cell, 3 runs (29 atoms, 6×6×6 k-mesh): from 15 s (1 step) to 29 s (3 steps) on 16 vCPUs (AMD EPYC), summing to 65 s.", "r²SCAN DFPT Γ-point phonons with their ground state, 3 runs (29 atoms, 6×6×6 k-mesh): 34 to 54 min each on 16 vCPUs (AMD EPYC), summing to 2.1 h.", "Together these used 35 vCPU-hours."]}}